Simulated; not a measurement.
{"formula": "ZnGaAsS", "space_group": "R3m", "property": "point defect", "of": {"defect": "Li on Zn's site"}, "method": {"name": "DD-RSH-CAM supercell at one k-point, with the atoms held where r²SCAN left them after a search in PBEsol, and corrected for its size", "program": "VASP 6.6.1, with our DFT code for the band gap and the permittivities, and pydefect 0.10.1 for the correction", "known_error": "Four deep acceptors' levels were 0.4 to 1.2 eV deeper than measured."}, "notes": ["Charges from +1 to −1 were calculated, in a supercell of 48 atoms whose images lie 10.4 Å apart. There, at one mean-value k-point, away from Γ, VASP relaxed ten defect structures with PBEsol, and then, with r²SCAN, the best at each charge that the defect held. A relaxation stops, often at its first step in the second functional, once it is predicted to gain under 4 meV more in the first or 8 meV in the second, and that gain is counted. One that runs out of steps may have up to 50 meV left. The size correction (after Kumagai and Oba) uses a static permittivity of 10.7 to 11.1 by axis.", "Only the nearest neighbours are listed, so longer bonds may be left out.", "A shallow level's depth isn't the hybrid's own, since the model takes its mass and permittivity from the study in r²SCAN.", "The remaining notes are on the crystal's structure and ground state.", "The gap in r²SCAN is typically 20 to 30% too narrow, by our tests."], "caution": "Some of these results are doubtful; see the notes after them.", "structure": {"cell": {"a": 3.922, "c": 19.163}, "sites": [["Zn", "3a", 0, 0, 0], ["Ga", "3a", 0, 0, 0.4974], ["As", "3a", 0, 0, 0.8732], ["S", "3a", 0, 0, 0.3748]], "relaxed_in": "r²SCAN", "starting_structure": "a calculated one, made by putting other elements into a structure from the Materials Project or the Crystallography Open Database and relaxing it with the learned potential PET-OMat"}, "values": {"host_band_gap_eV": 2.19, "stable_charges": [0, -1], "transition_levels": [{"charges": "0/-1", "above_valence_band_eV": 0.04, "below_conduction_band_eV": 2.15, "kind": "shallow acceptor"}]}, "ground_state": {"method": "r²SCAN", "program": "our DFT code", "energy_above_hull_meV_per_atom": 40, "magnetic_order": "none"}, "notes_on_the_results": {"notes": ["VASP then ran DD-RSH-CAM on two of the defect's structures and on the perfect cell, with the atoms held. Those are the states that were stable in r²SCAN or might become so, and the hybrid hasn't tested any other charge. The valence-band top is the perfect cell's highest level, moved by r²SCAN's step from its k-point to the true top, and the gap of 2.2 eV is DD-RSH-CAM's by our DFT code. DD-RSH-CAM's share of exact exchange falls from 100% at short range to 13% at long range, which is the inverse of the crystal's electronic permittivity, and is half way between at 0.4 Å.", "As the Fermi level rises through the gap, the defect's charge goes from 0 to −1. (0/−1) is shallow: no deeper state of its hole was found, and a hydrogen-like model with a calculated band mass of 0.39 free-electron masses binds it by roughly 0.045 eV. No positive state was found to be stable in the gap.", "Counting from the valence-band top, the study from r²SCAN's energies, in HSE06's gap of 1.9 eV, has (0/−1) shallow, about 0.045 eV from the valence-band top by a hydrogen-like model.", "At a charge of −1, it has 3 S at 2.41 to 2.45 Å and 1 As at 2.52 Å, where Zn had 3 S at 2.40 Å and 1 As at 2.43 Å.", "In DD-RSH-CAM some of the charge is in a band at a charge of 0, so that state is left out.", "These further numbers aren't settled. A state at a charge of 0 isn't counted, since some of the charge is in a band. If it is counted, then by DD-RSH-CAM's own states, at 0 and −1, (0/−1) lies 0.12 eV above the valence-band top. The energy of so spread a hole depends on the cell. At its one k-point, the perfect crystal's highest filled level lies 0.36 eV below the valence-band top, and the hole gains up to 0.23 eV by exchange with itself."]}, "run_times": {"this_property": ["Our DFT code, r²SCAN DFPT permittivity and Born charges with their ground state (4 atoms, 256 k-points, 864-point k-mesh for the density and further k-points of its own for the field's response): 74 s on 4 vCPUs (Intel Xeon 6975P-C).", "Our DFT code, RPA@r²SCAN dielectric matrix at one q-point with its ground state (4 atoms, 4 k-points, 764 empty bands, 150 eV screening cutoff): 8 s on 4 vCPUs (AMD EPYC).", "Our DFT code, DD-RSH-CAM single point (4 atoms, 196 k-points): 30 s on 16 vCPUs (AMD EPYC).", "Our DFT code, DD-RSH-CAM's screened stand-in single point with band energies (4 atoms, 196 k-points, bands at 1 k-point): 39 s on 16 vCPUs (AMD EPYC).", "Our DFT code, r²SCAN single point (4 atoms, 108 k-points): 7 s on 4 vCPUs (Intel Xeon).", "Our DFT code, HSE06 single point with band energies (4 atoms, 196 k-points, bands at 1 k-point): 32 s on 16 vCPUs (AMD EPYC).", "Our DFT code, r²SCAN single point with band energies (4 atoms, 256 k-points, bands at 4 k-points): 6 s on 4 vCPUs (AMD EPYC).", "Our DFT code, r²SCAN DFPT Γ-point phonons, permittivity and Born charges with their ground state (4 atoms, 256 k-points, 864-point k-mesh for the density and further k-points of its own for the field's response): 91 s on 4 vCPUs (AMD EPYC).", "pydefect, finite-size charge corrections, 10 runs: 2 to 3 s each on 4 vCPUs, summing to 24 s.", "Its runs, timed or not, include those on the perfect crystal, and the semilocal search for the defect's structures."]}}